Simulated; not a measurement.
{"formula": "Ti4PSe5", "space_group": "C2/m", "property": "Bader charges", "method": {"name": "r²SCAN, with Bader's analysis of the density", "program": "our DFT code", "known_error": "In our tests on over 100 crystals, our DFT code's and VASP's mean charges of an element differed by 0.01 e in the median, and by about 0.3 e at most, in perchlorates, where our DFT code's match a calculation with all the electrons."}, "notes": ["Sites are numbered by element in the order of the structure's list, and are given only where an element's atoms differ by 0.05 e or more.", "A Bader charge is not an oxidation state: in a salt it's usually smaller, and in an alloy it also counts how the atoms share the space.", "Our own script averages the atoms' charges, and gives any maximum of the density on a bond between two like atoms of a non-metal or metalloid to those atoms.", "Electrons between the atoms, as in an electride, count as an atom's unless the density has a maximum there."], "structure": {"cell": {"a": 15.742, "b": 3.549, "c": 7.282, "beta": 101.92}, "sites": [["Ti", "4i", 0.1568, 0, 0.0761], ["Ti", "4i", 0.5006, 0, 0.2318], ["P", "2a", 0, 0, 0], ["Se", "2c", 0, 0, 0.5], ["Se", "4i", 0.3301, 0, 0.1739], ["Se", "4i", 0.3357, 0, 0.6725]], "relaxed_in": "r²SCAN", "starting_structure": "a calculated one from the Alexandria database"}, "values": {"mean_charges_e": {"Ti": 1.62, "P": -1.73, "Se": -0.95}, "charges_of_unlike_sites_e": {"Se1": -1.0, "Se2": -1.0, "Se3": -0.87}, "mean_basin_volumes_Å3": {"Ti": 9.8, "P": 21.8, "Se": 27.6}}, "ground_state": {"method": "r²SCAN", "program": "our DFT code", "energy_above_hull_meV_per_atom": 50, "magnetic_order": "none"}, "run_times": {"this_property": ["Our DFT code, r²SCAN single point with Bader charges (10 atoms, 540 k-points): 17 s on 16 vCPUs (AMD EPYC)."]}}